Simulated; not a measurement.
{"title": "Ge₂H₆(g) → GeH₃* + GeH₃*, at whichever two nearby dimer atoms give the lowest path (bare Ge and bare Ge) on Si(001)-2×1, with its top three layers of Ge", "sort": "dissociative adsorption", "process": "epitaxy on Si from the vapour, or its doping, pretreatment or contamination", "equation": "Ge₂H₆(g) → GeH₃* + GeH₃*", "surface": "Si(001)-2×1, with its top three layers of Ge: rows of dimers, eight to a cell. It is clean. The site is whichever two nearby dimer atoms give the lowest path (Ge and Ge), which are bare. In the equation, * marks a group on the surface.", "molecules": ["digermane"], "series": [{"series": "dissociative adsorption, as the top layers change (reaction: Ge₂H₆(g) → GeH₃* + GeH₃*; crystal: Si; face: (001)-2×1; cover of the other sites: none; site: whichever two nearby dimer atoms give the lowest path)", "what_changes": "the top layers", "here": "with its top three layers of Ge, at whichever two nearby dimer atoms give the lowest path (bare Ge and bare Ge)"}, {"series": "dissociative adsorption, as the reaction changes (crystal: Si; face: (001)-2×1; cover of the other sites: none; top layers: with its top three layers of Ge; at whichever two nearby dimer atoms give the lowest path (bare Ge and bare Ge))", "what_changes": "the reaction", "here": "Ge₂H₆(g) → GeH₃* + GeH₃*"}], "method": {"slab": "The slab has 7 atomic layers, and was built at the bulk's r²SCAN+rVV10 lattice constants. Its lowest two layers are held, as is the underside's ending of H. The top's reconstruction and cover were chosen, and weren't tested against others. For this record DFT relaxed all but the 64 held atoms of the slab's 144 (Ge₄₈Si₆₄H₃₂), in a periodic cell of 15.37 by 15.37 Å at 90° (2.36 nm²) that is 27.5 Å high.", "dft": "Plane-wave PAW DFT in our DFT code, with a cutoff of 510 eV (around which the plane waves fade out), the single k-point (0.25, 0.25), Gaussian smearing of 0.02 eV and a dipole correction. Each gas is one molecule in a box, at the same cutoff. Structures were converged on r²SCAN+rVV10's own forces, to 0.03 eV/Å unless a doubt says otherwise, by our optimiser, in which a learned potential only chooses the next point. Each energy is then a single point with a search for lower electronic states, magnetic ones included. The values in HSE06-D3(BJ), rev-vdW-DF2 and RPBE are such single points on r²SCAN+rVV10's structures, and not those methods' own minima or saddles. RPBE has no dispersion term, so can put a state that dispersion binds, as it does a large adsorbed molecule, far too high.", "search": "Paths were searched with the potential PET-MAD (PET-MAD-S 1.6, learned from r²SCAN without spin), with D3(BJ) added. From 10 choices of reacting atoms it relaxed 112 poses with the bonds half made, tried to climb from 20 of them to saddles, and drove the bonds from 26 other starts, and found 3 paths, repeats included. The choices were of these sorts: the two halves go to the two atoms of one dimer; the two halves go to neighbouring atoms of two dimers in one row; the two halves go to facing atoms of two dimer rows; the two halves go to opposite ends of two neighbouring dimers. One of the lowest paths was then tried in DFT. Each saddle has a negative curvature in DFT, and was followed down on both sides. A lower path, or another reaction altogether, may exist. Any barrier between the gas and the path's start wasn't searched for in DFT.", "zero_point_terms": "They are harmonic, from the vibrations of 16 atoms at and around the reacting bonds, with all the others held. Each is for r²SCAN+rVV10's own states, and needn't suit a method whose value is between others.", "warnings": "The optimiser's points go through the program's interface for dynamics, which can warn of a trajectory's energy whenever the search jumps to an unrelated structure. A real change of electronic state at a given structure shows against its single point, and is then listed as a doubt."}, "known_errors": ["This sort of step missed our check against measurements. Against 3 measured activation energies of hydrides' and HCl's sticking on Si(001) and Ge(001), with zero-point terms added and the lowest of our mechanisms for each, r²SCAN+rVV10 was off by 0.33 eV on average (98% of their mean size), and too low in each. On the same structures the error was 0.26 eV (77%) in HSE06-D3(BJ), 0.21 eV (62%) in rev-vdW-DF2, 0.19 eV (57%) in RPBE. An apparent activation energy of sticking is only a rough measure of the saddle's energy from the gas.", "In 94 random steps of this kind, a second search with two to four times the tries found a path more than 0.1 eV lower, or one with no barrier, in 6, where barriers averaged 1.0 eV. Six slower ones hadn't ended, and neither search can find a mechanism that wasn't among its routes.", "On our structures, mostly of non-metals, VASP's single points repeated 133 of r²SCAN+rVV10's barriers to 0.008 eV on average (1% of their mean size), and 159 reaction energies to 0.012 eV (1%). A finer k-mesh moved such values by under 0.01 eV on average (under 1%), and by 0.17 eV at most.", "Energies are electronic ones, extrapolated to no smearing, with no zero-point, thermal or entropy terms and no spin–orbit coupling. They hold for this slab and coverage, and the slab's size wasn't varied for this case."], "reacting_bonds": {"site_and_mechanism": "the two halves go to facing atoms of two dimer rows", "bonds_to_form": ["Ge145–Ge10", "Ge146–Ge11"], "bonds_to_break": ["Ge145–Ge146"]}, "outcome": "One saddle was found on the path.", "values": [{"quantity": "barrier", "definition": "The energy of the saddle less that of the adsorbed complex. The path itself starts 0.07 eV above the latter, and no barrier between those two was calculated.", "eV": {"r²SCAN+rVV10": 0.62, "HSE06-D3(BJ)": 0.6, "rev-vdW-DF2": 0.68, "RPBE": 0.93}, "agreement": "The slab's 3 methods with dispersion span 0.08 eV, or 13% of r²SCAN+rVV10's value.", "zero_point_term_to_add_eV": {"r²SCAN+rVV10": 0.02}}, {"quantity": "saddle's energy from the gas", "definition": "The energy of the saddle less that of the reactants apart. It's negative where the saddle lies below the gas's level.", "eV": {"r²SCAN+rVV10": 0.03, "HSE06-D3(BJ)": -0.17, "rev-vdW-DF2": 0.17, "RPBE": 1.07}, "agreement": "The slab's 3 methods with dispersion disagree on the sign, and span 0.34 eV.", "zero_point_term_to_add_eV": {"r²SCAN+rVV10": 0.01}}, {"quantity": "reverse barrier", "definition": "The energy of the saddle less that of the path's end.", "eV": {"r²SCAN+rVV10": 1.48, "HSE06-D3(BJ)": 1.44, "rev-vdW-DF2": 1.3, "RPBE": 1.52}, "agreement": "The slab's 3 methods with dispersion span 0.18 eV, or 12% of r²SCAN+rVV10's value.", "zero_point_term_to_add_eV": {"r²SCAN+rVV10": -0.02}}, {"quantity": "largest rise", "definition": "Each method's own largest rise from one state to a later one, between the reactants and the products, among the states that it calculated. In r²SCAN+rVV10 it's from the adsorbed complex to the saddle.", "eV": {"r²SCAN+rVV10": 0.62, "HSE06-D3(BJ)": 0.6, "rev-vdW-DF2": 0.68, "RPBE": 1.07}, "agreement": "The slab's 3 methods with dispersion span 0.08 eV, or 13% of r²SCAN+rVV10's value.", "zero_point_term_to_add_eV": {"r²SCAN+rVV10": 0.02}}, {"quantity": "adsorption energy", "definition": "The energy of the adsorbed complex less that of the reactants apart. It's negative where the gas binds, before it reacts. Only places near the reacting sites were searched.", "eV": {"r²SCAN+rVV10": -0.6, "HSE06-D3(BJ)": -0.77, "rev-vdW-DF2": -0.51, "RPBE": 0.14}, "agreement": "The slab's 3 methods with dispersion agree on the sign, and span 0.26 eV, or 43% of r²SCAN+rVV10's value. RPBE, without dispersion, has the opposite sign to r²SCAN+rVV10.", "zero_point_term_to_add_eV": {"r²SCAN+rVV10": -0.01}}, {"quantity": "reaction energy", "definition": "The energy of the path's end less that of the reactants apart. It's negative where the step releases energy. The product is the minimum in which this path ends, and may not be the lowest.", "eV": {"r²SCAN+rVV10": -1.45, "HSE06-D3(BJ)": -1.61, "rev-vdW-DF2": -1.13, "RPBE": -0.45}, "agreement": "The slab's 3 methods with dispersion agree on the sign, and span 0.48 eV, or 33% of r²SCAN+rVV10's value. RPBE, without dispersion, has the same sign as r²SCAN+rVV10.", "zero_point_term_to_add_eV": {"r²SCAN+rVV10": 0.03}}, {"quantity": "reaction energy to the lowest product found", "definition": "The same equation's energy, to the lowest product of a separate search over sites and conformers, which a learned potential proposed and DFT relaxed. No path to that product was calculated. This case's series take this value. Its route or site, before it relaxed: the two halves go to the two atoms of one dimer. In it Ge11 is bonded to Ge146, Ge27, Ge23 and Ge12; Ge12 is bonded to Ge145, Ge24, Ge28 and Ge11; Ge145 is bonded to H151, H152, H150 and Ge12; Ge146 is bonded to H147, H148, H149 and Ge11.", "eV": {"r²SCAN+rVV10": -1.94, "HSE06-D3(BJ)": -2.15, "rev-vdW-DF2": -1.58, "RPBE": -0.97}, "agreement": "The slab's 3 methods with dispersion agree on the sign, and span 0.57 eV, or 29% of r²SCAN+rVV10's value. RPBE, without dispersion, has the same sign as r²SCAN+rVV10."}], "rate_constants": {"about": "log₁₀ of rates in s⁻¹ over one saddle at one site, by harmonic transition-state theory. Each takes its method's energies, and r²SCAN+rVV10's quantum vibrations of the atoms that the zero-point terms cover, with those under 50 cm⁻¹ raised to that. The spread is that of the methods with dispersion. It isn't the whole error, since tunnelling, other paths, anharmonic motion and the other atoms' entropy are left out. None is given where a barrier is too low for the theory, or from a molecule that the method binds by under 3kT. They haven't been checked against measurements, and aren't rates of growth or etching.", "tables": [{"of": "From the gas over the saddle. It's for a free site and an ideal gas at 1 Torr, and holds while adsorbed molecules mostly desorb again. None is given where they would mostly fill the site.", "rates": [{"celsius": 400, "log10_per_second": {"r²SCAN+rVV10": 0.6, "HSE06-D3(BJ)": 2.1, "rev-vdW-DF2": -0.5, "RPBE": -7.2}, "spread_in_decades": 2.6}, {"celsius": 600, "log10_per_second": {"r²SCAN+rVV10": 0.9, "HSE06-D3(BJ)": 2.0, "rev-vdW-DF2": 0.0, "RPBE": -5.1}, "spread_in_decades": 2.0}, {"celsius": 800, "log10_per_second": {"r²SCAN+rVV10": 1.1, "HSE06-D3(BJ)": 2.0, "rev-vdW-DF2": 0.4, "RPBE": -3.8}, "spread_in_decades": 1.6}, {"celsius": 1000, "log10_per_second": {"r²SCAN+rVV10": 1.2, "HSE06-D3(BJ)": 2.0, "rev-vdW-DF2": 0.6, "RPBE": -2.9}, "spread_in_decades": 1.4}]}, {"of": "From the adsorbed complex over the saddle. The molecule can desorb instead, so this doesn't rank gases by how readily they react.", "rates": [{"celsius": 400, "log10_per_second": {"r²SCAN+rVV10": 7.1, "HSE06-D3(BJ)": 7.3, "rev-vdW-DF2": 6.7, "RPBE": null}, "spread_in_decades": 0.6}, {"celsius": 600, "log10_per_second": {"r²SCAN+rVV10": 8.2, "HSE06-D3(BJ)": 8.4, "rev-vdW-DF2": 7.9, "RPBE": null}, "spread_in_decades": 0.5}, {"celsius": 800, "log10_per_second": {"r²SCAN+rVV10": 8.9, "HSE06-D3(BJ)": 9.0, "rev-vdW-DF2": 8.6, "RPBE": null}, "spread_in_decades": 0.4}, {"celsius": 1000, "log10_per_second": {"r²SCAN+rVV10": 9.4, "HSE06-D3(BJ)": 9.5, "rev-vdW-DF2": 9.1, "RPBE": null}, "spread_in_decades": 0.4}]}, {"of": "Backwards from the path's end over the saddle.", "rates": [{"celsius": 400, "log10_per_second": {"r²SCAN+rVV10": 1.5, "HSE06-D3(BJ)": 1.8, "rev-vdW-DF2": 2.8, "RPBE": 1.2}, "spread_in_decades": 1.3}, {"celsius": 600, "log10_per_second": {"r²SCAN+rVV10": 4.1, "HSE06-D3(BJ)": 4.3, "rev-vdW-DF2": 5.1, "RPBE": 3.8}, "spread_in_decades": 1.0}, {"celsius": 800, "log10_per_second": {"r²SCAN+rVV10": 5.6, "HSE06-D3(BJ)": 5.8, "rev-vdW-DF2": 6.5, "RPBE": 5.4}, "spread_in_decades": 0.9}, {"celsius": 1000, "log10_per_second": {"r²SCAN+rVV10": 6.7, "HSE06-D3(BJ)": 6.9, "rev-vdW-DF2": 7.4, "RPBE": 6.6}, "spread_in_decades": 0.7}]}]}, "states": {"about": "All of these are r²SCAN+rVV10's, unless a key names another method. An atom's number is its place in the cell, and a bonded neighbour is any atom within about 1.3 times the sum of the covalent radii, which at a saddle can be a mere contact. Energies count from the surface before the step, with any arriving gas far away. An imaginary wavenumber is from DFT's curvature along a direction that the optimiser's model gave, so its size is a lower limit. Stiff vibrations are the harmonic ones above 1300 cm⁻¹, of the atoms around the reacting bonds alone. Bader's charges are left out where their basins were doubtful, and on a slab with covalent bonds between like atoms, where their signs can mislead. Löwdin's are on another scale, and are too positive by the electrons that their orbitals miss, as their mean shows. A slab's gap and edges are those of the whole thin slab at its k-points, surface states and underside included, so they aren't the material's own. Those points omit Γ, so they can overstate even the slab's gap, and serve only to compare states. Where a molecule has no bound empty level, its LUMO is a state of its box. The dipole is the whole cell's, and is positive where its positive end is on top.", "in_order": [{"state": "the surface before the step", "is": "a minimum", "bonded_neighbours_Å": {"Ge10": "Ge22 2.40, Ge26 2.40, Ge9 2.51", "Ge11": "Ge23 2.49, Ge27 2.49, Ge12 2.51"}, "loewdin_charges_e": {"Ge10": 0.22, "Ge11": -0.09, "mean of all atoms": 0.04}, "gap_eV": {"r²SCAN+rVV10": 0.83, "HSE06-D3(BJ)": 1.22}, "band_edges_from_the_vacuum_eV": {"r²SCAN+rVV10": {"highest_filled": -5.01, "lowest_empty": -4.18}, "HSE06-D3(BJ)": {"highest_filled": -5.13, "lowest_empty": -3.91}}, "dipole_e_Å": -0.07}, {"state": "the arriving gas", "is": "a molecule of Ge₂H₆", "lengths_Å": {"Ge145–Ge146": 2.4}, "stiff_vibrations_per_cm": [2136, 2141, 2145, 2146, 2155, 2156], "bonded_neighbours_Å": {"Ge145": "H152 1.52, H151 1.52, H150 1.52, Ge146 2.40", "Ge146": "H148 1.52, H149 1.52, H147 1.52, Ge145 2.40"}, "loewdin_charges_e": {"Ge145": 0.28, "Ge146": 0.28, "mean of all atoms": 0.04}, "homo_lumo_gap_eV": {"r²SCAN+rVV10": 6.99, "HSE06-D3(BJ)": 7.16}}, {"state": "the adsorbed complex", "is": "a minimum off the path, the lowest that was found with the gas whole, which may lie at another site", "energy_eV": -0.6, "lengths_Å": {"Ge145–Ge146": 2.41, "H152–Ge10": 1.9, "Ge145–Ge10": 3.47}, "stiff_vibrations_per_cm": [1842, 2120, 2137, 2141, 2151, 2161], "bonded_neighbours_Å": {"Ge10": "H152 1.90, Ge22 2.41, Ge26 2.42, Ge9 2.55", "Ge145": "H151 1.52, H150 1.52, H152 1.59, Ge146 2.41", "Ge146": "H147 1.52, H148 1.52, H149 1.52, Ge145 2.41", "H152": "Ge145 1.59, Ge10 1.90"}, "loewdin_charges_e": {"Ge10": 0.19, "Ge145": 0.36, "Ge146": 0.28, "H152": -0.08, "mean of all atoms": 0.04}, "gap_eV": {"r²SCAN+rVV10": 0.84, "HSE06-D3(BJ)": 1.22}, "dipole_e_Å": 0.25, "other_bonds_since_the_reactants": "Ge10–H152 formed"}, {"state": "the path's start", "is": "a minimum", "energy_eV": -0.52, "lengths_Å": {"Ge145–Ge10": 4.32, "Ge146–Ge11": 4.4, "Ge145–Ge146": 2.4}, "other_bonds_since_the_reactants": "Ge10–H147 formed"}, {"state": "the saddle", "is": "a saddle", "energy_eV": 0.03, "lengths_Å": {"Ge145–Ge10": 2.72, "Ge146–Ge11": 2.91, "Ge145–Ge146": 2.68}, "angles_deg": {"Ge146–Ge145–Ge10": 72, "Ge145–Ge146–Ge11": 180}, "imaginary_wavenumber_per_cm": 112, "stiff_vibrations_per_cm": [2033, 2114, 2139, 2141, 2195, 2202], "bonded_neighbours_Å": {"Ge10": "Ge26 2.44, Ge22 2.45, Ge9 2.58, Ge145 2.72", "Ge11": "Ge27 2.48, Ge23 2.48, Ge12 2.49, Ge146 2.91", "Ge145": "H152 1.52, H151 1.53, H150 1.54, Ge146 2.68, Ge10 2.72", "Ge146": "H147 1.51, H149 1.51, H148 1.51, Ge145 2.68, Ge11 2.91"}, "loewdin_charges_e": {"Ge10": 0.11, "Ge11": -0.11, "Ge145": 0.21, "Ge146": 0.35, "mean of all atoms": 0.03}, "gap_eV": {"r²SCAN+rVV10": 0.79, "HSE06-D3(BJ)": 1.17}, "dipole_e_Å": 0.13}, {"state": "the path's end", "is": "a minimum", "energy_eV": -1.45, "lengths_Å": {"Ge145–Ge10": 2.42, "Ge146–Ge11": 2.42, "Ge145–Ge146": 4.07}, "stiff_vibrations_per_cm": [2080, 2110, 2115, 2126, 2144, 2161], "bonded_neighbours_Å": {"Ge10": "Ge145 2.42, Ge26 2.43, Ge22 2.43, Ge9 2.58", "Ge11": "Ge146 2.42, Ge27 2.42, Ge23 2.42, Ge12 2.47", "Ge145": "H151 1.53, H152 1.53, H150 1.54, Ge10 2.42", "Ge146": "H147 1.52, H148 1.52, H149 1.53, Ge11 2.42"}, "loewdin_charges_e": {"Ge10": -0.01, "Ge11": 0.01, "Ge145": 0.25, "Ge146": 0.3, "mean of all atoms": 0.04}, "gap_eV": {"r²SCAN+rVV10": 0.56, "HSE06-D3(BJ)": 0.92}, "dipole_e_Å": -0.03}]}, "structures": {"about": "Positions in Å of the reacting groups and the atoms that hold them, with the vacuum along +z. The slab is periodic in its plane, so two bonded atoms may be printed a cell apart. The minima and saddles are r²SCAN+rVV10's.", "the path's start": "Ge9 0.51 7.67 15.65; Ge10 2.93 7.68 14.87; Ge11 8.20 7.68 15.64; Ge12 10.56 7.69 14.77; Ge22 3.77 5.62 13.92; Ge23 7.75 5.90 13.95; Ge26 3.77 9.75 13.94; Ge27 7.75 9.47 13.96; Ge145 2.48 9.14 18.91; Ge146 4.40 8.22 17.79; H147 3.88 7.44 16.50; H148 5.41 9.22 17.26; H149 5.10 7.10 18.56; H150 2.99 10.05 20.02; H151 1.63 9.93 17.94; H152 1.68 7.99 19.51", "the saddle": "Ge9 0.40 7.68 15.64; Ge10 2.92 7.69 15.07; Ge11 8.32 7.68 15.51; Ge12 10.69 7.69 14.75; Ge22 3.73 5.66 13.97; Ge23 7.77 5.87 13.91; Ge26 3.73 9.72 13.97; Ge27 7.76 9.49 13.92; Ge145 3.21 7.72 17.78; Ge146 5.66 7.70 16.68; H147 5.64 7.62 15.18; H148 5.98 9.04 17.30; H149 6.00 6.43 17.44; H150 4.15 7.77 19.00; H151 2.35 8.98 17.89; H152 2.37 6.46 17.95", "the path's end": "Ge9 0.52 7.68 15.69; Ge10 3.06 7.70 15.23; Ge11 8.41 7.67 15.21; Ge12 10.82 7.70 14.67; Ge22 3.72 5.72 14.00; Ge23 7.71 5.76 13.89; Ge26 3.70 9.67 13.97; Ge27 7.69 9.59 13.92; Ge145 4.28 7.86 17.32; Ge146 8.33 7.56 17.63; H147 7.32 6.53 18.10; H148 8.01 8.93 18.20; H149 9.73 7.14 18.07; H150 5.61 8.57 17.06; H151 3.53 8.66 18.38; H152 4.60 6.48 17.91"}, "run_times": ["relaxations with the learned potential PET-MAD and D3(BJ) (144 atoms): 39 s on 8 vCPUs (AMD EPYC).", "r²SCAN+rVV10 relaxation in our DFT code, with the learned potential PET-MAD choosing the steps, 11 runs (144 to 154 atoms): 80 to 850 s each on 16 vCPUs (AMD EPYC, Intel Xeon).", "r²SCAN+rVV10 single point in our DFT code, with a search for lower electronic states, 12 runs (144 to 152 atoms): 161 to 584 s each on 16 vCPUs (AMD EPYC, Intel Xeon, Intel Xeon 6975P-C).", "search for the step's paths with the learned potential PET-MAD and D3(BJ) (152 atoms): 7,618 s on 16 vCPUs (Intel Xeon).", "r²SCAN+rVV10 relaxation of a molecule in our DFT code, with the learned potential PET-MAD choosing the steps (8 atoms): 21 s on 8 vCPUs (AMD EPYC).", "r²SCAN+rVV10 single point of a molecule in our DFT code, with a search for lower electronic states (8 atoms): 20 s on 8 vCPUs (AMD EPYC).", "r²SCAN+rVV10 search for saddles and their ends in our DFT code, with the learned potential PET-MAD choosing the steps (152 atoms): 784 s on 16 vCPUs (AMD EPYC).", "rev-vdW-DF2 single point of a molecule in our DFT code, with a search for lower electronic states (8 atoms): 14 s on 8 vCPUs (AMD EPYC).", "RPBE single point of a molecule in our DFT code, with a search for lower electronic states (8 atoms): 6 s on 8 vCPUs (AMD EPYC).", "HSE06-D3(BJ) single point of a molecule in our DFT code, with a search for lower electronic states (8 atoms): 18 s on 8 vCPUs (AMD EPYC).", "rev-vdW-DF2 single point in our DFT code, with a search for lower electronic states, 2 runs (144 to 152 atoms): 107 to 239 s each on 16 vCPUs (AMD EPYC, Intel Xeon).", "RPBE single point in our DFT code, with a search for lower electronic states, 2 runs (144 to 152 atoms): 121 to 167 s each on 16 vCPUs (Intel Xeon).", "HSE06-D3(BJ) single point in our DFT code, with a search for lower electronic states (144 atoms): 1,193 s on 16 vCPUs (Intel Xeon).", "rev-vdW-DF2 single points on 3 structures in our DFT code, with a search for lower electronic states (152 atoms): 414 s on 16 vCPUs (AMD EPYC).", "RPBE single points on 3 structures in our DFT code, with a search for lower electronic states (152 atoms): 455 s on 16 vCPUs (AMD EPYC).", "HSE06-D3(BJ) single points on 3 structures in our DFT code, with a search for lower electronic states (152 atoms): 83 s on one H100.", "r²SCAN+rVV10 force constants by finite differences in our DFT code, 4 runs (144 to 152 atoms): 868 to 3,335 s each on 16 vCPUs (AMD EPYC, Intel Xeon).", "r²SCAN+rVV10 force constants by finite differences in our DFT code (8 atoms): 106 s on 8 vCPUs (AMD EPYC).", "search for the lowest product with the learned potential PET-MAD and D3(BJ) (152 atoms): 334 s on 16 vCPUs (AMD EPYC).", "HSE06-D3(BJ) single point in our DFT code, with a search for lower electronic states (152 atoms): 32 s on one H100."]}